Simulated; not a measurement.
{"formula": "HgAsP", "space_group": "R3m", "property": "dielectric response", "method": {"name": "r²SCAN perturbation theory for the field, and r²SCAN+rVV10 finite displacements for the vibrations, at 0 K", "program": "dft", "known_error": "In our tests against measurements, in r²SCAN, electronic permittivities of main-group and closed-shell compounds were typically 4% too high (65 crystals), and static ones under 20 were 4% off (85, mostly measured at room temperature)."}, "notes": ["In our tests on crystals that have gaps under 1.5 eV and no Pb or Bi, the electronic permittivity was up to 40% off.", "The indices and the reflectance, at normal incidence, hold well below the gap and above the vibrations, and the polarisability is by Clausius and Mossotti's relation. A single permittivity is a mean over directions, and the single index and the reflectance follow from the mean electronic permittivity. The principal indices are listed lowest first, and the birefringence is their spread.", "Tensors have x along a and y in the plane of a and b, and a Born tensor is that of the atom at its site's listed position, with a row for each direction of the field.", "The listed frequencies are harmonic, at Γ and transverse, with each degenerate set given once. Stability away from Γ wasn't calculated.", "The static permittivity is for a cell that keeps its shape, so it leaves out any part from a piezoelectric strain.", "The values leave out spin–orbit coupling.", "The remaining notes are on the crystal's structure and ground state.", "Without spin–orbit coupling, a narrow gap in r²SCAN+rVV10 of a compound of Sb, Te, Hg or Tl can be too wide as well as too narrow."], "caution": "Some of these results are doubtful; see the notes after them.", "values": {"static_permittivity": 13.7, "electronic_permittivity": 13.4, "ionic_permittivity": 0.39, "refractive_index": 3.65, "principal_refractive_indices": [3.249, 3.841, 3.841], "birefringence": 0.592, "reflectance_below_the_gap": 0.325, "electronic_polarisability_Å3_per_formula_unit": 14.2, "static_permittivity_tensor": [[15.3, 0, 0], [0, 15.3, 0], [0, 0, 10.6]], "electronic_permittivity_tensor": [[14.8, 0, 0], [0, 14.8, 0], [0, 0, 10.6]], "born_charges_e": [{"site": "Hg", "mean": 0.09, "tensor": [[0.17, 0, 0], [0, 0.17, 0], [0, 0, -0.08]]}, {"site": "As", "mean": 0.25, "tensor": [[0.24, 0, 0], [0, 0.24, 0], [0, 0, 0.27]]}, {"site": "P", "mean": -0.34, "tensor": [[-0.41, 0, 0], [0, -0.41, 0], [0, 0, -0.19]]}], "infrared_active_frequencies_cm-1": [23, 54, 339, 428], "permittivity_that_each_adds": [0.35, 0.01, 0.02, 0.0], "other_optical_frequencies_cm-1": [], "highest_polar_longitudinal_frequency_cm-1": 428}, "structure": {"cell": {"a": 3.414, "c": 22.035}, "sites": [["Hg", "3a", 0, 0, 0], ["As", "3a", 0, 0, 0.4755], ["P", "3a", 0, 0, 0.2016]], "relaxed_in": "r²SCAN+rVV10", "starting_structure": "a calculated one from the Alexandria database"}, "ground_state": {"method": "r²SCAN+rVV10", "program": "dft", "energy_above_hull_meV_per_atom": 62, "magnetic_order": "none"}, "notes_on_the_results": {"notes": ["The least direct gap is only 1.35 eV in r²SCAN, whose gaps are usually too narrow, so the electronic permittivity and the figures that follow from it may be too large. In our tests r²SCAN's ε∞ was 7% above measurement in GaAs, but 29% in Cu₂O, whose band edge has d states.", "Of the 0.39 that the ions add to the mean permittivity, 0.35 comes from the vibration at 23 cm⁻¹ (kinetic energy 46% As, 35% Hg and 19% P). The polar vibrations' mean frequency, weighted by what each adds and taken over inverse squares, is 24 cm⁻¹.", "The lowest optical vibration's kinetic energy is 46% As, 35% Hg and 19% P, and the highest one's 71% P and 29% As."]}, "run_times": {"this_property": ["r²SCAN+rVV10 finite-difference Γ-point phonons with their ground state (3 atoms, 432 k-points): 26 s on 16 vCPUs (Intel Xeon).", "r²SCAN DFPT permittivity and Born charges with their ground state (3 atoms, 432 k-points, 2,048-point k-mesh for the density and further k-points of its own for the field's response): 1.9 min on 4 vCPUs (AMD EPYC).", "Together these used 15 vCPU-minutes."]}}